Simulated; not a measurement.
{"formula": "Ac2IrHg", "space_group": "R-3m", "property": "relaxed structure and formation energy", "method": {"name": "r²SCAN", "program": "our DFT code", "known_error": "On alloys and other crystals with few anions or none in our tests, it missed measured formation enthalpies by 0.05 eV per atom and volumes by 1.5% on average."}, "notes": ["A learned potential took the relaxation's first steps, and DFT finished it. No distortion of lower symmetry was looked for, except any that an order of spins or orbitals brings, so the crystal may be unstable against one.", "The values with spin–orbit coupling rest on a further run, with no atom moved. All the others leave it out. In our tests on six compounds, our DFT code and VASP differed by 0.01 eV per atom on average in the coupling's effect on the formation energy.", "The hull is built from a list of measured and predicted phases of these elements, in the same method. Most of those were relaxed by a learned potential and then loosely by DFT, which in a few left the potential's cell as it was.", "In our tests the cohesive energies of 22 transition metals missed by 0.4 eV per atom on average, and a compound carries its elements' errors in proportion.", "The states at the Fermi level are averaged over about 0.1 eV.", "The formation energy is relative to fcc Ac, fcc Ir and solid Hg.", "Actinium has no stable isotope, so this crystal is radioactive."], "values": {"formation_energy_eV_per_atom": -0.687, "energy_above_hull_meV_per_atom": 0, "cohesive_energy_eV_per_atom": 4.35, "band_gap_eV": 0.0, "states_at_fermi_level_per_eV_per_atom": 0.82, "unenhanced_sommerfeld_coefficient_mJ_per_K2_per_mol_of_atoms": 1.94, "density_g_per_cm3": 10.6, "volume_Å3_per_atom": 33.17, "magnetic_order": "none", "formation_energy_with_spin_orbit_eV_per_atom": -0.676, "band_gap_with_spin_orbit_eV": 0.0, "states_at_fermi_level_with_spin_orbit_per_eV_per_atom": 0.88, "dimensions_of_bonding": 3, "is_polar": false, "nearest_neighbours_Å": {"Ac–Ir": 2.99, "Ac–Hg": 3.49}, "neighbours": {"Ac": "3 Ir at 2.99 Å and 3 Hg at 3.49 Å", "Ir": "6 Ac at 2.99 Å [octahedron, angles 87 to 93°]", "Hg": "6 Ac at 3.49 Å [octahedron, angles 77 to 103°]"}, "lowest_mixture_of_other_formulas": [{"formula": "Ac4Ir2Hg", "space_group": "Cmcm", "share_of_atoms": 0.7, "formation_energy_eV_per_atom": -0.683, "structure_is_from": "OQMD"}, {"formula": "AcHg2", "space_group": "P6/mmm", "share_of_atoms": 0.225, "formation_energy_eV_per_atom": -0.573, "structure_is_by_analogy": true}, {"formula": "AcIr2", "space_group": "Fd-3m", "share_of_atoms": 0.075, "formation_energy_eV_per_atom": -0.616, "structure_is_by_analogy": true}], "energy_above_that_mixture_meV_per_atom": -34}, "structure": {"cell": {"a": 4.355, "c": 24.234}, "sites": [["Ac", "6c", 0, 0, 0.2666], ["Ir", "3a", 0, 0, 0], ["Hg", "3b", 0, 0, 0.5]], "relaxed_in": "r²SCAN", "before_relaxation": {"source": "a calculated one from the Alexandria database", "space_group": "R-3m", "cell": {"a": 4.369, "c": 24.411}, "sites": [["Ac", "6c", 0, 0, 0.267], ["Ir", "3a", 0, 0, 0], ["Hg", "3b", 0, 0, 0.5]]}}, "notes_on_the_results": {"notes": ["Another structure of this formula, one from Alexandria in space group R3m, lies 2 meV per atom above the crystal, which counts as a tie, and has nearly the same volume.", "No lower state came from starting with parallel or opposed spins."]}, "run_times": {"relaxation_and_ground_state": ["The learned potential PET-MAD, first guess at the structure, which DFT may not use (4 atoms): 10 s on 4 vCPUs (AMD EPYC).", "Our DFT code, r²SCAN single point, 8 runs: from 9 s (4 atoms, 256 k-points, light settings) to 2.0 min (8 atoms, 128 k-points, spin-polarised, light settings) on 4 vCPUs (Intel Xeon), summing to 8.2 min.", "Our DFT code, r²SCAN relaxation, 2 runs (4 atoms, 338 k-points): 22 s (2 steps) and 3.0 min (10 steps) on 4 vCPUs (Intel Xeon).", "Our DFT code, r²SCAN relaxation (4 atoms, 1,728 k-points, 8 steps): 84 s on 16 vCPUs (Intel Xeon).", "Our DFT code, r²SCAN single point with band energies (4 atoms, 392 k-points, bands at 180 k-points): 45 s on 4 vCPUs (Intel Xeon).", "Our DFT code, r²SCAN single point with density of states (4 atoms, 1,323 k-points): 55 s on 4 vCPUs (Intel Xeon).", "Our DFT code, r²SCAN+SOC single point with density of states (4 atoms, 1,323 k-points): 73 s on 16 vCPUs (Intel Xeon).", "Together these used 96 vCPU-minutes."]}}